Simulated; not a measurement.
{"formula": "Sr4Pd3Au", "space_group": "Pmm2", "property": "Bader charges", "method": {"name": "r²SCAN, with Bader's analysis of the density", "program": "our DFT code", "known_error": "In our tests on over 100 crystals, our DFT code's and VASP's mean charges of an element differed by 0.01 e in the median, and by about 0.3 e at most, in perchlorates, where our DFT code's match a calculation with all the electrons."}, "notes": ["Sites are numbered by element in the order of the structure's list, and are given only where an element's atoms differ by 0.05 e or more.", "A Bader charge is not an oxidation state: in a salt it's usually smaller, and in an alloy it also counts how the atoms share the space.", "Our own script averages the atoms' charges, and gives any maximum of the density on a bond between two like atoms of a non-metal or metalloid to those atoms.", "Electrons between the atoms, as in an electride, count as an atom's unless the density has a maximum there.", "The values leave out spin–orbit coupling."], "structure": {"cell": {"a": 4.253, "b": 4.568, "c": 11.429}, "sites": [["Sr", "1a", 0, 0, 0], ["Sr", "1b", 0, 0.5, 0.2864], ["Sr", "1c", 0.5, 0, 0.5056], ["Sr", "1d", 0.5, 0.5, 0.7748], ["Pd", "1a", 0, 0, 0.7143], ["Pd", "1b", 0, 0.5, 0.5692], ["Pd", "1c", 0.5, 0, 0.2139], ["Au", "1d", 0.5, 0.5, 0.0681]], "relaxed_in": "r²SCAN", "starting_structure": "a calculated one from the Alexandria database"}, "values": {"mean_charges_e": {"Sr": 1.32, "Pd": -1.32, "Au": -1.3}, "charges_of_unlike_sites_e": {"Pd1": -1.35, "Pd2": -1.35, "Pd3": -1.27}, "mean_basin_volumes_Å3": {"Sr": 20.9, "Pd": 34.2, "Au": 35.9}}, "ground_state": {"method": "r²SCAN", "program": "our DFT code", "energy_above_hull_meV_per_atom": 0, "magnetic_order": "none"}, "run_times": {"this_property": ["Our DFT code, r²SCAN single point with Bader charges (8 atoms, 384 k-points): 42 s on 4 vCPUs (AMD EPYC)."]}}